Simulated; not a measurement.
{"material": "amorphous SiO₂/largely crystalline HfO₂ with an oxide layer of 75% Ce and 25% Ga", "family": "dipole layers between amorphous silica and largely crystalline hafnia", "design": {"dopant": "Ce", "codopant": "Ga", "share": 25}, "added_cations_1e14_per_cm2": {"Ce": 5.44, "Ga": 1.81}, "method": "Learned potentials made this structure. NEP89 quenched the two films, and PET-MAD relaxed them, and then, with every mass set to 25 u, melted the middle of the stack at 5000 K, held it at 3200 K for 4.5 ps, cooled it to 1400 K in 9 ps and then to 100 K, and relaxed it. r²SCAN at 500 eV (PAW, Γ point, dipole correction) then relaxed it for up to 12 steps, towards 0.12 eV/Å. Atoms tagged 0 stayed where the potentials put them, and those tagged 2 moved as one body. The undoped stacks' and crystalline oxides' values were calculated beforehand in the DFT code, with the same PAW files. A threshold shift is the vacuum step of a blank, which is the same stack with a layer of HfO₂, less this stack's.", "check_against_measurements": "This method missed its check: for six elements, differences between mean shifts were 0.32 V off, where 0.25 was allowed and predicting no change gives 0.44. That supports a large change's direction, and not its size. The other quantities are unchecked. No measured shift was compared for Ce. No measured shift was compared for Ga.", "limits": "There is no silicon channel, gate metal or fixed charge, and the layer was put at the interface by hand. The potentials have no explicit long-range electrostatics. PET-MAD's energies favour large dipoles more than r²SCAN's do, so it probably exaggerates differences between layers. The slab's free faces can set its gap. The melt's height is fixed by an assumed volume for each oxide, which the added thickness mostly repeats.", "note": "This is one small glass. Its step scatters from glass to glass by 0.6 to 1.2 V, depending on the layer, so only the mean of many is a prediction. A state's shares are as the DFT code divides it among the atoms, and another division would give other shares.", "zero_of_the_shifts": "The blank only adds HfO₂ to HfO₂, which should shift nothing, yet its vacuum step lies 0.26 ± 0.05 V from that of the stack with no layer, for an unknown cause. So the zero of these shifts is unsure by about that much, and those from the blank were mostly more negative than the measured ones.", "threshold_shift_of_all_cells_V": {"mean": -0.463, "standard_error": 0.065, "cells": 123, "mean_from_the_stack_with_no_layer": -0.201}, "r2SCAN": {"vacuum_step_hafnia_less_silica_eV": -0.724, "slab_gap_eV": 1.637, "highest_filled_state_shares": {"Si": 0.0, "O": 0.95, "Hf": 0.04, "Ce": 0.0, "Ga": 0.0}, "lowest_empty_state_shares": {"Si": 0.0, "O": 0.03, "Hf": 0.0, "Ce": 0.97, "Ga": 0.0}, "threshold_shift_V": -0.681, "largest_force_left_eV_per_angstrom": 0.647, "dopants": {"Ce": {"effective_coordination_number": 5.35, "oxygen_bond_angstrom": 2.247, "share_of_its_oxygens_on_Si": 0.18, "share_of_its_oxygens_on_Hf": 0.59}, "Ga": {"effective_coordination_number": 4.2, "oxygen_bond_angstrom": 1.881, "share_of_its_oxygens_on_Si": 0.0, "share_of_its_oxygens_on_Hf": 0.75}}, "Si_O_Si_bridges": 46, "oxygens_on_one_Si": 4, "O_O_bonds": 0}, "structure_from_the_learned_potentials": {"cell_angstrom": [10.5, 10.5, 29.0], "elements": "Si O Si O O Si Si O Si O O O O Si O Si O O O O Si O Si O O Si Si Si O O O O Si O O Si O O O Si O O O Si O Si O O O O O O O Si Si O O O O O O O Si Si Si O Si O O Si O O O Hf O O O Hf Hf O Hf O O O O O O O O O O Hf O O O Hf O O O Hf O O O O O Hf O O O Hf O Hf O Hf Hf O Hf O O O O O Hf Hf O Hf Hf O O O Hf O Hf Hf O O Hf O O O Hf O Hf Hf O O Ce O O O Ce O O O Ga O O Ce Ce O Ce O O O O Ga Ce", "tags": "00001100011011111111101000011110101011010100110101001100111000000000110012211121221212212221111111212211222122122122121112221111221221122122211111111111111111111111111", "positions_angstrom": [[4.75, 7.036, 8.509], [2.42, 5.132, 5.763], [0.911, 1.338, 6.028], [9.968, 1.146, 5.259], [10.255, 0.066, 12.134], [7.481, 5.812, 9.153], [4.015, 5.354, 6.141], [6.361, 6.863, 8.719], [9.177, 10.267, 5.692], [10.448, 8.308, 9.86], [4.819, 1.204, 11.626], [8.077, 5.046, 7.862], [3.325, 5.208, 12.922], [3.716, 0.509, 10.645], [6.862, 4.83, 10.266], [8.651, 10.157, 12.286], [2.546, 4.674, 10.361], [8.284, 9.14, 11.05], [4.382, 0.703, 9.151], [2.3, 8.599, 9.172], [1.404, 4.691, 9.205], [4.184, 5.686, 7.75], [3.066, 8.144, 10.504], [8.884, 2.545, 7.974], [4.571, 6.675, 5.353], [6.017, 2.934, 6.116], [1.333, 4.062, 6.357], [6.39, 1.658, 11.424], [2.602, 7.674, 13.999], [8.784, 4.281, 11.995], [3.673, 9.449, 11.219], [9.097, 10.41, 7.332], [10.285, 4.019, 11.523], [2.568, 8.235, 5.372], [2.109, 0.929, 10.774], [8.727, 3.839, 7.0], [9.847, 0.754, 16.051], [6.768, 1.412, 9.82], [7.56, 3.459, 5.911], [9.212, 7.814, 10.809], [10.188, 4.301, 6.363], [6.427, 3.148, 12.04], [1.618, 2.688, 5.522], [0.97, 7.788, 8.725], [1.169, 6.21, 8.755], [0.488, 1.086, 11.093], [4.386, 8.223, 7.449], [0.302, 2.518, 11.846], [6.209, 0.022, 7.368], [10.012, 0.942, 9.783], [0.701, 8.116, 7.19], [10.209, 9.089, 5.172], [0.021, 4.184, 9.905], [2.277, 5.48, 11.757], [6.171, 10.5, 5.738], [0.667, 1.459, 7.628], [8.629, 6.657, 9.865], [10.304, 7.512, 15.115], [4.314, 7.232, 10.036], [5.818, 1.536, 5.276], [7.659, 10.104, 5.162], [1.819, 3.884, 7.878], [4.148, 8.184, 5.826], [5.887, 1.155, 8.477], [1.2, 8.951, 5.886], [4.926, 4.071, 5.723], [9.696, 1.158, 8.218], [5.078, 9.391, 5.236], [0.793, 5.058, 12.288], [7.17, 4.582, 11.852], [1.77, 10.483, 5.898], [5.759, 2.565, 7.686], [7.57, 7.857, 16.284], [4.381, 2.409, 23.414], [0.381, 9.412, 21.826], [9.692, 9.159, 17.817], [1.839, 9.587, 18.246], [5.51, 9.352, 19.687], [7.047, 7.659, 22.311], [6.985, 0.521, 16.11], [4.384, 5.908, 23.413], [3.238, 0.66, 23.836], [9.442, 7.232, 12.294], [5.68, 7.657, 23.783], [4.323, 4.102, 19.979], [0.383, 5.911, 21.825], [5.632, 9.411, 21.827], [1.58, 5.823, 18.26], [0.428, 4.159, 23.78], [8.157, 2.409, 22.022], [8.16, 5.909, 22.02], [8.125, 7.545, 18.34], [6.848, 7.63, 20.099], [1.922, 0.747, 16.048], [6.846, 2.516, 18.062], [5.427, 5.904, 19.711], [9.544, 4.149, 20.024], [4.547, 0.455, 16.466], [8.488, 4.159, 23.833], [2.895, 7.559, 18.418], [5.629, 2.41, 21.827], [3.24, 7.66, 23.835], [1.679, 2.376, 18.177], [1.583, 7.684, 20.092], [0.378, 2.408, 21.823], [9.633, 2.408, 23.41], [3.237, 4.16, 23.838], [4.081, 5.844, 18.143], [5.679, 4.158, 23.783], [9.636, 9.408, 23.414], [6.721, 0.68, 20.196], [9.632, 5.908, 23.41], [0.431, 0.66, 23.782], [2.893, 4.178, 18.524], [1.796, 4.159, 22.31], [2.91, 9.41, 22.023], [0.326, 9.45, 19.679], [5.632, 5.908, 21.826], [6.846, 5.832, 18.249], [6.958, 9.383, 18.212], [1.577, 4.104, 20.155], [8.49, 0.661, 23.838], [4.383, 9.409, 23.412], [7.046, 0.659, 22.312], [4.294, 7.655, 19.994], [0.162, 5.936, 19.694], [8.14, 4.21, 18.585], [0.186, 4.393, 15.23], [2.907, 2.41, 22.025], [2.91, 5.908, 22.023], [3.069, 0.745, 17.827], [5.68, 0.661, 23.785], [1.796, 0.658, 22.308], [5.909, 9.258, 16.303], [4.253, 2.581, 17.943], [8.158, 9.41, 22.029], [1.798, 7.659, 22.309], [4.301, 0.521, 19.476], [8.489, 7.656, 23.837], [0.43, 7.66, 23.781], [7.046, 4.159, 22.309], [6.833, 4.084, 20.17], [5.495, 2.326, 19.696], [0.272, 2.384, 19.726], [5.759, 8.475, 14.436], [6.723, 5.795, 12.846], [1.669, 6.137, 15.15], [5.707, 3.323, 15.425], [1.488, 0.705, 20.243], [9.322, 5.843, 18.095], [8.406, 0.666, 17.766], [9.554, 2.77, 17.877], [2.035, 7.758, 16.538], [8.536, 9.448, 13.734], [5.707, 1.917, 16.524], [7.552, 0.845, 12.209], [4.258, 6.122, 15.283], [0.632, 9.411, 16.038], [0.633, 2.624, 16.062], [9.589, 0.664, 19.603], [8.32, 7.405, 14.176], [4.525, 8.748, 17.746], [9.568, 7.703, 19.849], [2.261, 7.114, 11.448], [2.674, 4.112, 16.297], [4.388, 4.413, 15.731], [4.525, 7.088, 13.427]]}, "structure_after_r2SCAN": {"cell_angstrom": [10.5, 10.5, 29.0], "elements": "Si O Si O O Si Si O Si O O O O Si O Si O O O O Si O Si O O Si Si Si O O O O Si O O Si O O O Si O O O Si O Si O O O O O O O Si Si O O O O O O O Si Si Si O Si O O Si O O O Hf O O O Hf Hf O Hf O O O O O O O O O O Hf O O O Hf O O O Hf O O O O O Hf O O O Hf O Hf O Hf Hf O Hf O O O O O Hf Hf O Hf Hf O O O Hf O Hf Hf O O Hf O O O Hf O Hf Hf O O Ce O O O Ce O O O Ga O O Ce Ce O Ce O O O O Ga Ce", "tags": "00001100011011111111101000011110101011010100110101001100111000000000110012211121221212212221111111212211222122122122121112221111221221122122211111111111111111111111111", "positions_angstrom": [[4.75, 7.036, 8.509], [2.42, 5.132, 5.763], [0.911, 1.338, 6.028], [9.968, 1.146, 5.259], [10.325, -0.092, 12.068], [7.475, 5.792, 9.145], [4.015, 5.354, 6.141], [6.361, 6.863, 8.719], [9.177, 10.267, 5.692], [10.398, 8.393, 9.743], [4.909, 1.088, 11.644], [8.077, 5.046, 7.862], [3.426, 5.26, 12.866], [3.764, 0.466, 10.644], [6.91, 4.75, 10.236], [8.746, 9.964, 12.322], [2.602, 4.753, 10.335], [8.274, 8.975, 11.094], [4.396, 0.718, 9.152], [2.309, 8.555, 9.202], [1.438, 4.698, 9.204], [4.184, 5.686, 7.75], [3.074, 8.114, 10.543], [8.884, 2.545, 7.974], [4.571, 6.675, 5.353], [6.017, 2.934, 6.116], [1.333, 4.062, 6.357], [6.49, 1.492, 11.433], [3.328, 7.776, 14.303], [8.909, 4.171, 11.961], [3.726, 9.414, 11.204], [9.097, 10.41, 7.332], [10.412, 3.892, 11.517], [2.568, 8.235, 5.372], [2.152, 0.862, 10.754], [8.727, 3.839, 7.0], [11.052, -0.036, 15.971], [6.818, 1.308, 9.81], [7.56, 3.459, 5.911], [9.28, 7.761, 10.726], [10.188, 4.301, 6.363], [6.572, 2.996, 12.008], [1.618, 2.688, 5.522], [0.97, 7.788, 8.725], [1.1, 6.204, 8.781], [0.523, 0.979, 11.06], [4.386, 8.223, 7.449], [0.362, 2.384, 11.843], [6.209, 0.022, 7.368], [10.018, 0.908, 9.773], [0.701, 8.116, 7.19], [10.209, 9.089, 5.172], [0.108, 4.092, 9.91], [2.317, 5.514, 11.755], [6.171, 10.5, 5.738], [0.667, 1.459, 7.628], [8.653, 6.607, 9.827], [11.203, 6.848, 14.89], [4.294, 7.184, 10.038], [5.818, 1.536, 5.276], [7.659, 10.104, 5.162], [1.819, 3.884, 7.878], [4.148, 8.184, 5.826], [5.887, 1.155, 8.477], [1.2, 8.951, 5.886], [4.926, 4.071, 5.723], [9.696, 1.158, 8.218], [5.078, 9.391, 5.236], [0.91, 4.907, 12.315], [7.304, 4.423, 11.787], [1.77, 10.483, 5.898], [5.759, 2.565, 7.686], [8.651, 7.254, 16.201], [5.614, 1.609, 23.366], [1.613, 8.613, 21.778], [10.802, 8.388, 17.789], [2.992, 8.737, 18.168], [6.697, 8.597, 19.675], [8.28, 6.859, 22.263], [8.106, -0.013, 16.138], [5.616, 5.108, 23.365], [4.47, -0.14, 23.788], [9.788, 7.117, 12.098], [6.913, 6.858, 23.736], [5.546, 3.381, 19.924], [1.616, 5.111, 21.778], [6.864, 8.612, 21.779], [2.904, 5.025, 18.464], [1.661, 3.359, 23.732], [9.39, 1.609, 21.974], [9.392, 5.11, 21.972], [9.345, 6.829, 18.3], [8.066, 6.862, 20.046], [3.13, -0.064, 16.041], [8.062, 1.833, 18.038], [6.676, 5.1, 19.619], [10.757, 3.383, 19.975], [5.707, -0.104, 16.318], [9.72, 3.36, 23.786], [3.993, 6.808, 18.346], [6.861, 1.611, 21.779], [4.472, 6.86, 23.787], [2.907, 1.504, 18.179], [2.791, 6.949, 20.058], [1.61, 1.608, 21.775], [10.865, 1.608, 23.362], [4.469, 3.36, 23.79], [5.366, 4.971, 17.834], [6.911, 3.358, 23.735], [10.868, 8.608, 23.366], [7.949, -0.101, 20.13], [10.865, 5.108, 23.363], [1.664, -0.14, 23.735], [4.051, 3.306, 18.54], [3.029, 3.36, 22.262], [4.142, 8.61, 21.976], [1.495, 8.676, 19.622], [6.864, 5.109, 21.778], [8.094, 5.08, 18.169], [8.054, 8.629, 18.155], [2.787, 3.209, 20.149], [9.722, -0.139, 23.79], [5.616, 8.61, 23.364], [8.279, -0.14, 22.264], [5.519, 6.809, 19.774], [1.344, 5.172, 19.698], [9.387, 3.454, 18.531], [1.213, 3.516, 15.152], [4.139, 1.61, 21.977], [4.143, 5.108, 21.976], [4.32, -0.143, 17.793], [6.912, -0.139, 23.737], [3.028, -0.141, 22.26], [6.978, 8.744, 16.299], [5.453, 1.771, 17.972], [9.391, 8.61, 21.982], [3.03, 6.86, 22.261], [5.512, -0.244, 19.504], [9.722, 6.857, 23.789], [1.663, 6.861, 23.734], [8.278, 3.36, 22.261], [8.068, 3.34, 20.119], [6.735, 1.554, 19.666], [1.481, 1.562, 19.699], [6.606, 7.838, 14.581], [6.951, 5.634, 12.789], [2.381, 5.278, 15.103], [6.686, 2.996, 15.625], [2.69, -0.125, 20.195], [10.574, 5.113, 18.032], [9.6, -0.083, 17.698], [10.79, 1.988, 17.833], [2.828, 6.72, 16.628], [8.78, 9.13, 13.687], [6.816, 1.436, 16.493], [7.63, 0.661, 12.249], [4.833, 5.514, 15.041], [1.868, 8.572, 15.886], [1.89, 1.748, 16.076], [10.775, -0.117, 19.557], [9.033, 7.013, 14.1], [5.494, 8.248, 17.655], [10.754, 6.926, 19.835], [2.23, 7.144, 11.514], [3.674, 3.386, 16.39], [5.384, 4.141, 16.056], [5.016, 6.935, 13.478]]}, "run_times": ["melt and quench of 2 cells with the learned potential PET-MAD, 64 runs (167 atoms): 2,063 to 5,001 s each on 4 vCPUs (AMD EPYC, Intel Xeon).", "r²SCAN relaxation, 128 runs (167 atoms): 434 to 13,799 s each on 16 vCPUs (AMD EPYC, Intel Xeon).", "HSE06 single point, 4 runs (167 atoms): 563 to 1,136 s each on 16 vCPUs (AMD EPYC, Intel Xeon)."]}